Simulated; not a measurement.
{"formula": "Cs3Y3ZrSe8", "space_group": "R-3m", "property": "refractive index and optical absorption", "method": {"name": "r²SCAN+rVV10 by independent particles, moved to HSE06's gap, without excitons, local fields, phonons or spin–orbit coupling", "program": "dft", "known_error": "In our tests on 54 crystals with direct gaps over 1.2 eV, it missed the refractive index measured below the gap by 3% on average, while Abbe numbers were about a quarter too high, and absorption near the edge was often only half the measured."}, "notes": ["The onsets share the error of HSE06's gap. In our tests on 150 semiconductors to which it gave 1 to 4 eV, HSE06 missed the measured gap by 0.3 eV on average, and was up to about 1 eV too narrow in ionic ones.", "The remaining notes are on the crystal's structure and ground state.", "The gap in r²SCAN+rVV10 is typically 20 to 30% too narrow, by our tests."], "caution": "Some of these results are doubtful; see the notes after them.", "values": {"refractive_index_at_long_wavelengths": 2.33, "electronic_permittivity": 5.44, "refractive_index_at_589_nm": 2.55, "refractive_index_at_589_nm_by_polarisation": {"across c": 2.63, "along c": 2.4}, "birefringence_at_long_wavelengths": 0.133, "birefringence_at_589_nm": 0.23, "abbe_number": null, "onset_of_direct_absorption_at_1_per_μm_eV": 2.45, "onset_above_band_gap_eV": 0.28, "onset_of_direct_absorption_at_10_per_μm_eV": 3.05, "direct_absorption_at_589_nm_per_μm": 0, "efficiency_of_an_ideal_solar_cell_0.5_μm_thick_by_direct_absorption_percent": 12.1}, "structure": {"cell": {"a": 8.212, "c": 25.378}, "sites": [["Cs", "9d", 0.5, 0, 0.5], ["Y", "9e", 0.5, 0, 0], ["Zr", "3a", 0, 0, 0], ["Se", "6c", 0, 0, 0.2712], ["Se", "18h", 0.1593, 0.8407, 0.0605]], "relaxed_in": "r²SCAN+rVV10", "starting_structure": "a calculated one from the Alexandria database"}, "ground_state": {"method": "r²SCAN+rVV10", "program": "dft", "energy_above_hull_meV_per_atom": 5, "magnetic_order": "none"}, "notes_on_the_results": {"notes": ["Every transition is moved up by 0.48 eV, which makes the least direct gap 2.17 eV, as in HSE06. That is also its band gap.", "The transition across r²SCAN+rVV10's least direct gap, at Γ, is weak: its Kane energy 2|p|²/m is 0.04 eV, as a mean over polarisations (0.06 across c and 0.00 along c). That is summed over the 2 transitions within about 0.03 eV of the lowest. The first transition at that point whose mean Kane energy is 1 eV or more lies 0.84 eV higher.", "Some polarisation reaches 1 per μm at 2.43 eV, and at 2.81 eV all of them do, a spread of 0.38 eV. By axis, it is first reached at 2.43 eV across c and 2.81 eV along c.", "Up to 9 eV, the mean ε₂, smoothed by 0.1 eV, has peaks of 5.7 at 3.5 eV, 4.8 at 4.5 eV and 7.4 at 7.0 eV.", "The mean index rises by 0.2707 from 656 to 486 nm, for an Abbe number of 5.7, which doesn't count, since the crystal absorbs at or near those wavelengths.", "Sunlight (AM1.5G) offers 11.2 mA/cm² above the band gap of 2.17 eV, of which a film 500 nm thick on a mirror, with no reflection at its front, absorbs 7.1. With only the radiative loss of a perfect absorber with that gap, a film's efficiency would be 12.1%.", "Spin–orbit coupling, which is left out, narrows the least direct gap by 0.16 eV, and may move the onsets by as much. The absorption at 589 nm could then be much stronger."]}, "run_times": {"this_property": ["HSE06 single point with band energies (15 atoms, 25 k-points, bands at 3 k-points): 39 s on 16 vCPUs (Intel Xeon).", "r²SCAN+rVV10 single point with independent-particle optics (15 atoms, 50 k-points, 205 bands, k·p interpolation between the k-points): 3.5 min on 4 vCPUs (Intel Xeon).", "r²SCAN+rVV10 single point with independent-particle optics (15 atoms, 50 k-points, 1 k-point for the optics, 50 empty bands): 95 s on 4 vCPUs (Intel Xeon).", "Together these used 31 vCPU-minutes."]}}